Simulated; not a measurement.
{"formula": "ScAl", "space_group": "Pm-3m", "property": "optical response and colour of a metal", "method": {"name": "r²SCAN", "program": "dft", "known_error": "In our tests on 21 metals, its reflectance near 633 nm missed the measured one by 4 percentage points in the median, but by 19 to 28 in copper, TiN and AuAl₂, and in an earlier test by 38 in VN."}, "notes": ["The spectrum is that of independent particles, without local fields or spin–orbit coupling. The free electrons' damping isn't calculated, but taken as 0.1 eV. The transitions between bands are smeared by 0.1 eV, and their lifetimes, which would smooth peaks and dips, are left out.", "A reflectance is a flat surface's at normal incidence, and the colour is that of its mirror reflection in daylight. They and ε are means over polarisations. The film is free-standing and has that mean ε, and the sunlight is AM1.5G. The sphere is far smaller than the wavelength, and a value for a range is a mean over photon energy.", "The lowest plasmon is taken as the first energy at which ε₁ rises through zero with an ε₂ under 2, or under 5 if that zero is sharp. The strongest peak of energy loss can lie far higher. Over 8 eV ε₁ often grazes zero, so the plasmon can be many eV wide, and another zero could have counted. Its energy hasn't been tested against measurement.", "The remaining notes are on the crystal's structure and ground state.", "A real form can lie above another if it is made at high pressure or temperature. DFT can also misrank two forms, as r²SCAN puts rutile above anatase, and hcp Co above bcc."], "caution": "The crystal's structure or ground state is in some doubt; see the notes after the results.", "values": {"unscreened_plasma_energy_of_free_electrons_eV": 3.66, "lowest_plasmon_eV": 14.57, "interband_onset_eV": null, "reflectance_percent": {"450 nm": 55, "550 nm": 61, "633 nm": 62, "650 nm": 62}, "permittivity_at_633_nm": {"ε1": -1.2, "ε2": 32}, "interband_ε2": {"0.5 eV": 7.3, "0.75 eV": 12, "1 eV": 16, "1.25 eV": 22, "1.5 eV": 36, "2 eV": 31, "3 eV": 13, "5 eV": 5.5}, "plasmonic_quality_−ε1/ε2_at_633_nm": 0.04, "colour_CIELAB": {"L*": 82, "a*": -1, "b*": 5, "C*": 5}, "sunlight_absorbed_by_an_opaque_piece_percent": 44, "daylight_through_a_10_nm_film_percent": 17, "absorption_of_a_small_sphere_in_water_um2_per_um3": {"400 to 700 nm": 14, "700 to 1350 nm": 2.8}, "mean_interband_ε2_from_800_to_2500_nm": 18}, "structure": {"cell": {"a": 3.37}, "sites": [["Sc", "1a", 0, 0, 0], ["Al", "1b", 0.5, 0.5, 0.5]], "relaxed_in": "r²SCAN", "starting_structure": "a calculated one from the Materials Project"}, "ground_state": {"method": "r²SCAN", "program": "dft", "energy_above_hull_meV_per_atom": 7, "magnetic_order": "none"}, "notes_on_the_results": {"notes": ["The mean ε₁ first rises through zero at 0.62 eV, but with an ε₂ of 16 that is too damped to count as a plasmon. The lowest zero that is sharp, or has little loss, is the plasmon at 14.57 eV.", "Up to 8 eV, the mean ε₂ of the transitions between bands has local peaks of 41 at 1.6 eV and 13 at 6.2 eV. It is already over 1 at 0.3 eV, the lowest energy that is looked at, so no onset is given. A clear window, in which it stays under 1 just above the plasmon, is looked for only where the plasmon lies under 5 eV.", "Between 0.5 and 5 eV, a small sphere of it in water absorbs with its most prominent peak at 4.72 eV, where its cross-section for each volume is 86 μm² per μm³ and ε is −2.0 + 5.5i. The sphere's plasmon needs ε₁ near −3.5 and a small ε₂.", "The remaining notes are on the crystal's structure and ground state.", "The crystal lies 7 meV per atom above another structure of this formula, one from OQMD in space group Pbam."]}, "run_times": {"this_property": ["r²SCAN single point with independent-particle optics (2 atoms, 1,458 k-points, 17 empty bands): 5 s on 4 vCPUs (AMD EPYC)."]}}